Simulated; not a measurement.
{"title": "On fluorinated β-Ga₂O₃(010), with 11.6 F per nm², one Ga atom takes 2 NMe₂ in exchange for the surface's halide", "sort": "ligand exchange", "process": "A model of a step in thermal atomic layer etching. Materials and reagents are varied systematically, so this pair needn't be a known or workable etch.", "surface": "fluorinated β-Ga₂O₃(010), with 11.6 F per nm². The reacting atom is one of the top Ga atoms, chosen for its bonds to F. It starts with 3 F and 2 O as neighbours, of which no F is terminal.", "notation": "Each energy is that of its equation's right side less the left, so it's negative where energy is released. What isn't in square brackets is a gas. NMe₂ is dimethylamide.", "series": [{"series": "On fluorides and fluorinated surfaces, a metal atom takes 2 NMe₂ in exchange for the surface's halide", "what_changes": "the surface", "here": "fluorinated β-Ga₂O₃(010), with 11.6 F per nm²"}, {"series": "On fluorinated β-Ga₂O₃(010), with 11.6 F per nm², one Ga atom takes 2 of an anionic ligand in exchange for the surface's halide", "what_changes": "the ligand", "here": "NMe₂"}, {"series": "On fluorinated β-Ga₂O₃(010), with 11.6 F per nm², one Ga atom takes one NMe₂ after another", "what_changes": "their number", "here": 2}], "method": {"slab": "The slab was cut from the bulk crystal, with 6 planes, of which the lowest 2 are held. Some of the top layer's O were each exchanged for two F, at places that were sought with the learned potential PET-MAD and ranked in r²SCAN+rVV10. Its back has the same ending, which is held too. For this record DFT relaxed all but the 48 held atoms of the slab's 136 (Ga₄₈O₅₆F₃₂), in a periodic cell of 11.59 by 12.21 Å at 104° (1.37 nm²) that is 30 Å high.", "dft": "Plane-wave PAW DFT in our DFT code, with a cutoff of 570 eV (around which the plane waves fade out), the Γ point alone, Gaussian smearing of 0.02 eV and a dipole correction. Each gas is one molecule in a box, at the same cutoff. Structures were converged on r²SCAN+rVV10's own forces, to 0.03 eV/Å unless a doubt says otherwise, by our optimiser, in which a learned potential only chooses the next point. Each energy is then a single point with a search for lower electronic states, magnetic ones included. The values in HSE06-D3(BJ), rev-vdW-DF2, RPBE and ωB97M-V are such single points on r²SCAN+rVV10's structures, and not those methods' own minima or saddles. RPBE has no dispersion term, so can put a state that dispersion binds, as it does a large adsorbed molecule, far too high.", "search": "Each changed surface was searched with the potential PET-MAD-S 1.6, learned from r²SCAN without spin, with D3(BJ) added, in 144 to 624 relaxations from random starts, short hot dynamics, ligands placed anew and hops of anions. Only forms in which every ligand is whole and bonded to the reacting atom, and no other metal atom has moved by over 1.6 Å, were counted. Those counts include a deeper search, from new starts and with more moves of anions, for the surface with 2 NMe₂ on its Ga atom and 2 F fewer and the surface without its Ga atom and 3 F. The vacancy was also searched without the limit on moves. Molecules' shapes and spins were searched with the learned potential OrbMol-v2. DFT relaxed the lowest one or few of each, and its own lowest is given. A lower form may exist."}, "known_errors": ["This sort missed our check against the temperatures at which chlorosilanes and TiCl₄ begin to etch fluoride powders, which tests only an order. Over 17 cases, the energy of an atom's whole removal from one flat face in r²SCAN+rVV10 put 28 of 38 like pairs (74%) in the measured order, where the mark was 75% and chance gives 50%. Those cases rest on seven slabs, and no other ligand or sort of surface was tested.", "A search with twice the effort and another seed led DFT to a form of one of the changed surfaces over 0.1 eV lower in 11 of 46 repeated cases (by up to 1.33 eV). Those repeats were made without any deeper search. On halides, slabs with 1.5 to 2.1 times the atoms changed 12 cases' energies by 0.076 eV on average (2.1% of their mean size), and by at most 0.22. VASP, on the same structures and where it found the same total moments, changed 26 cases' energies by 0.035 eV on average (1.3% of their mean size), and by at most 0.18. A finer k-mesh changed 24 cases' energies by 0.007 eV on average (0.2% of their mean size), and by at most 0.08.", "With two or more ligands on the atom, one search alone can miss a far lower form. ", "Molecules and crystals passed our check of the changes between like cases, against measured or tabulated enthalpies, which include the vibrations that these energies lack. r²SCAN+rVV10's mean errors, with their shares of the enthalpies' mean size, were 0.17 eV (5%) for 19 sublimations of halides, 0.10 eV (9%) for 13 gaseous dimers and adducts, 0.31 eV (33%) for 9 gas reactions that each exchange two to four F for Cl (half of it from InF₃ alone) and 0.33 eV (35%) for 4 reactions that form gaseous acetylacetonates. In the first two groups its values mostly lie above the enthalpies. On r²SCAN+rVV10's structures the four shares were 4, 8, 50 and 52% in HSE06-D3(BJ); 11, 10, 39 and 46% in rev-vdW-DF2; 43, 42, 41 and 53% in RPBE; 4, 5, 35 and 24% in ωB97M-V.", "Energies are electronic ones, extrapolated to no smearing, with no zero-point, thermal or entropy terms and no spin–orbit coupling. They hold for this slab and coverage, and the slab's size wasn't varied for this case.", "These are differences between minima. No barrier was calculated, nor any decomposition of the ligands, and each gas is the one written molecule, though some would condense or form larger ones."], "values": [{"quantity": "energy to take up the last ligand from its acid", "definition": "[the surface with 1 NMe₂ on its Ga atom and 1 F fewer] + HNMe₂ → [the surface with 2 NMe₂ on its Ga atom and 2 F fewer] + HF", "eV": {"r²SCAN+rVV10": 0.48, "HSE06-D3(BJ)": 0.42, "rev-vdW-DF2": 0.39, "RPBE": 1.12, "ωB97M-V": 0.42}, "agreement": "The 4 methods with dispersion agree on the sign, and span 0.09 eV, or 19% of r²SCAN+rVV10's value. RPBE, without dispersion, has the same sign as r²SCAN+rVV10."}, {"quantity": "energy for the atom to leave with its ligands", "definition": "[the surface with 2 NMe₂ on its Ga atom and 2 F fewer] → [the surface without its Ga atom and 3 F] + GaF(NMe₂)₂", "eV": {"r²SCAN+rVV10": 5.74, "HSE06-D3(BJ)": 5.17, "rev-vdW-DF2": 4.83, "RPBE": 2.05, "ωB97M-V": 5.75}, "agreement": "The 4 methods with dispersion agree on the sign, and span 0.92 eV, or 16% of r²SCAN+rVV10's value. RPBE, without dispersion, has the same sign as r²SCAN+rVV10."}, {"quantity": "energy for the atom to leave as its plain halide", "definition": "[the starting surface] → [the surface without its Ga atom and 3 F] + GaF₃", "eV": {"r²SCAN+rVV10": 4.97, "HSE06-D3(BJ)": 4.35, "rev-vdW-DF2": 3.98, "RPBE": 2.21, "ωB97M-V": 4.9}, "agreement": "The 4 methods with dispersion agree on the sign, and span 0.99 eV, or 20% of r²SCAN+rVV10's value. RPBE, without dispersion, has the same sign as r²SCAN+rVV10."}, {"quantity": "energy of the whole removal from this site", "definition": "[the starting surface] + 2 HNMe₂ → [the surface without its Ga atom and 3 F] + GaF(NMe₂)₂ + 2 HF", "eV": {"r²SCAN+rVV10": 5.74, "HSE06-D3(BJ)": 5.03, "rev-vdW-DF2": 4.66, "RPBE": 3.19, "ωB97M-V": 5.62}, "agreement": "The 4 methods with dispersion agree on the sign, and span 1.08 eV, or 19% of r²SCAN+rVV10's value. RPBE, without dispersion, has the same sign as r²SCAN+rVV10."}, {"quantity": "energy of the vacancy's healing", "definition": "[the surface without its Ga atom and 3 F] → [the surface without its Ga atom and 3 F, with its other metal atoms free to change sites]", "eV": {"r²SCAN+rVV10": -1.22, "HSE06-D3(BJ)": -1.05, "rev-vdW-DF2": -0.94, "RPBE": -0.64, "ωB97M-V": -1.12}, "agreement": "The 4 methods with dispersion agree on the sign, and span 0.28 eV, or 23% of r²SCAN+rVV10's value. RPBE, without dispersion, has the same sign as r²SCAN+rVV10."}, {"quantity": "dimerisation energy of the product", "definition": "2 GaF(NMe₂)₂ → (GaF(NMe₂)₂)₂", "eV": {"r²SCAN+rVV10": -2.29, "HSE06-D3(BJ)": -2.13, "rev-vdW-DF2": -1.97, "RPBE": -1.2, "ωB97M-V": -2.24}, "agreement": "The 4 methods with dispersion agree on the sign, and span 0.32 eV, or 14% of r²SCAN+rVV10's value. RPBE, without dispersion, has the same sign as r²SCAN+rVV10."}, {"quantity": "energy to take up the last ligand from another reagent", "definition": "[the surface with 1 NMe₂ on its Ga atom and 1 F fewer] + Ga(NMe₂)₃ → [the surface with 2 NMe₂ on its Ga atom and 2 F fewer] + GaF(NMe₂)₂", "eV": {"r²SCAN+rVV10": -0.25, "HSE06-D3(BJ)": -0.26, "rev-vdW-DF2": -0.3, "RPBE": 0.21, "ωB97M-V": -0.28}, "agreement": "The 4 methods with dispersion agree on the sign, and span 0.05 eV, or 20% of r²SCAN+rVV10's value. RPBE, without dispersion, has the opposite sign to r²SCAN+rVV10."}, {"quantity": "energy of the whole removal from this site by that reagent", "definition": "[the starting surface] + 2 Ga(NMe₂)₃ → [the surface without its Ga atom and 3 F] + 3 GaF(NMe₂)₂", "eV": {"r²SCAN+rVV10": 4.27, "HSE06-D3(BJ)": 3.66, "rev-vdW-DF2": 3.28, "RPBE": 1.37, "ωB97M-V": 4.23}, "agreement": "The 4 methods with dispersion agree on the sign, and span 0.99 eV, or 23% of r²SCAN+rVV10's value. RPBE, without dispersion, has the same sign as r²SCAN+rVV10."}], "notes": ["In the search for the surface with 2 NMe₂ on its Ga atom and 2 F fewer, the learned potential met a form 0.22 eV below its own lowest, in which a ligand was no longer bonded to the reacting atom, and which DFT didn't calculate. That form was passed over, so the state may be metastable.", "The energies of leaving and removal are to the vacancy at the atom's own site. Adding the energy of healing gives them once its neighbours have moved."], "states": {"about": "All of these are r²SCAN+rVV10's, unless a key names another method. An atom's number is its place in the cell, and a bonded neighbour is any atom within about 1.3 times the sum of the covalent radii. A slab's gap and edges are those of the whole thin slab at its k-points, surface states and underside included, so they aren't the material's own. Where a molecule has no bound empty level, its LUMO is a state of its box. The dipole is the whole cell's, and is positive where its positive end is on top. Numbers differ from state to state. Positions are those of the reacting atom, its ligands and their bonded neighbours, or of the atoms around a vacancy, with the vacuum along +z.", "each": [{"state": "the starting surface", "formula": "Ga₄₈O₅₆F₃₂", "bonded_neighbours_Å": {"Ga125": "O102 1.85, O116 1.87, F109 1.93, F131 1.94, F129 1.98"}, "bonds_that_tie_it_to_the_surface_Å": {"Ga125": [1.85, 1.87, 1.93, 1.94, 1.98]}, "bader_charges_e": {"Ga125": 2.11}, "gap_eV": {"r²SCAN+rVV10": 3.34, "HSE06-D3(BJ)": 4.58}, "band_edges_from_the_vacuum_eV": {"r²SCAN+rVV10": {"highest_filled": -8.92, "lowest_empty": -5.59}, "HSE06-D3(BJ)": {"highest_filled": -9.83, "lowest_empty": -5.24}}, "dipole_e_Å": 0.0, "positions_Å": "O102 4.33 -0.01 13.62; F109 5.69 2.14 14.81; O116 2.88 2.11 14.84; Ga125 4.26 0.91 15.23; F129 5.79 0.00 16.08; F131 2.89 0.00 16.27"}, {"state": "the surface with 1 NMe₂ on its Ga atom and 1 F fewer", "formula": "Ga₄₈C₂H₆NO₅₆F₃₁", "bonded_neighbours_Å": {"Ga125": "O102 1.86, O116 1.89, F109 1.94, F129 2.12, N136 2.03"}, "bonds_that_tie_it_to_the_surface_Å": {"Ga125": [1.86, 1.89, 1.94, 2.12]}, "ligands'_bonds_to_metal_atoms_Å": ["NMe₂: N136–Ga125 2.03, N136–Ga127 2.03"], "rise_from_its_starting_place_Å": 0.04, "bader_charges_e": {"Ga125": 1.98, "N136": -1.2, "sum over the ligands": -0.35}, "gap_eV": {"r²SCAN+rVV10": 3.25, "HSE06-D3(BJ)": 4.33}, "dipole_e_Å": 0.5}, {"state": "the surface with 2 NMe₂ on its Ga atom and 2 F fewer", "formula": "Ga₄₈C₄H₁₂N₂O₅₆F₃₀", "bonded_neighbours_Å": {"Ga124": "O102 1.88, O115 1.94, F109 2.08, N144 2.13, N135 2.15"}, "bonds_that_tie_it_to_the_surface_Å": {"Ga124": [1.88, 1.94, 2.08]}, "ligands'_bonds_to_metal_atoms_Å": ["NMe₂: N135–Ga124 2.15, N135–Ga126 1.97", "NMe₂: N144–Ga124 2.13, N144–Ga125 2.02"], "rise_from_its_starting_place_Å": 0.17, "bader_charges_e": {"Ga124": 1.88, "N135": -1.19, "N144": -1.18, "sum over the ligands": -0.79}, "gap_eV": {"r²SCAN+rVV10": 2.81, "HSE06-D3(BJ)": 3.8}, "band_edges_from_the_vacuum_eV": {"r²SCAN+rVV10": {"highest_filled": -7.19, "lowest_empty": -4.38}, "HSE06-D3(BJ)": {"highest_filled": -7.83, "lowest_empty": -4.03}}, "dipole_e_Å": 0.86, "positions_Å": "O102 4.33 -0.03 13.67; F109 5.68 2.05 14.78; O115 2.93 2.02 14.79; Ga124 4.23 0.71 15.40; Ga125 7.33 -0.82 15.25; Ga126 1.52 -0.86 15.23; N135 2.60 0.02 16.63; C136 2.03 1.19 17.34; C137 2.68 -1.06 17.67; H138 1.66 1.94 16.65; H139 2.80 1.65 17.97; H140 1.20 0.87 17.98; H141 3.14 -1.96 17.28; H142 3.22 -0.70 18.54; H143 1.66 -1.30 18.00; N144 5.93 -0.03 16.45; C145 6.41 1.11 17.29; C146 5.72 -1.16 17.41; H147 6.82 1.91 16.68; H148 7.19 0.76 17.98; H149 5.58 1.50 17.89; H150 5.20 -1.98 16.93; H151 5.18 -0.82 18.29; H152 6.70 -1.53 17.75"}, {"state": "HNMe₂", "formula": "C₂H₇N", "bonded_neighbours_Å": {"H1": "N2 1.01"}, "bader_charges_e": {"H1": 0.34, "N2": -1.03}}, {"state": "HF", "formula": "HF", "bonded_neighbours_Å": {"H1": "F2 0.92"}, "bader_charges_e": {"H1": 0.72, "F2": -0.72}}, {"state": "the surface without its Ga atom and 3 F", "formula": "Ga₄₇O₅₆F₂₉", "other_starts_relaxed_by_dft_lie_higher_by_eV": [0.31], "bonded_neighbours_Å": {"Ga125": "F129 1.74, O103 1.90, O102 1.94, O115 1.96, O113 2.07", "O115": "Ga117 1.78, Ga99 1.89, Ga125 1.96", "O102": "Ga81 1.84, Ga98 1.87, Ga125 1.94", "Ga117": "F131 1.72, F110 1.94, O115 1.78, O90 1.88", "F129": "Ga125 1.74", "F127": "Ga124 1.72", "Ga97": "O112 1.91, O101 1.92, O85 1.93, O105 2.07, O73 2.13, F110 1.94", "Ga124": "F127 1.72, F109 1.87, O114 1.83, O101 1.87"}, "gap_eV": {"r²SCAN+rVV10": 3.19, "HSE06-D3(BJ)": 4.46}, "dipole_e_Å": -0.48, "positions_Å": "Ga97 4.27 13.74 13.60; O102 1.35 11.76 13.66; O115 -0.17 13.72 14.86; Ga117 1.11 14.94 15.05; Ga124 4.48 10.82 15.21; Ga125 -0.06 11.77 14.98; F127 4.19 11.77 16.62; F129 -0.16 11.69 16.72"}, {"state": "GaF(NMe₂)₂", "formula": "GaC₄H₁₂N₂F", "bonded_neighbours_Å": {"Ga1": "F2 1.76, N3 1.79, N12 1.79"}, "bader_charges_e": {"Ga1": 1.75, "F2": -0.75, "N3": -1.28, "N12": -1.28}, "homo_lumo_gap_eV": {"r²SCAN+rVV10": 4.14, "HSE06-D3(BJ)": 4.95}, "positions_Å": "Ga1 9.15 8.13 9.51; F2 8.12 8.31 10.92; N3 8.23 8.06 7.98; C4 6.78 8.14 7.98; C5 8.79 7.90 6.65; H6 6.33 7.24 7.55; H7 6.44 9.00 7.39; H8 6.41 8.26 9.00; H9 8.42 6.99 6.17; H10 9.88 7.84 6.69; H11 8.52 8.75 6.01; N12 10.89 8.06 9.94; C13 11.32 8.15 11.32; C14 11.99 7.91 9.01; H15 10.45 8.26 11.98; H16 11.98 9.02 11.48; H17 11.87 7.26 11.63; H18 11.64 7.84 7.99; H19 12.58 7.01 9.23; H20 12.68 8.77 9.07"}, {"state": "GaF₃", "formula": "GaF₃", "bonded_neighbours_Å": {"Ga1": "F4 1.72, F2 1.72, F3 1.72"}, "bader_charges_e": {"Ga1": 2.07, "F4": -0.69}}, {"state": "the surface without its Ga atom and 3 F, with its other metal atoms free to change sites", "formula": "Ga₄₇O₅₆F₂₉", "other_starts_relaxed_by_dft_lie_higher_by_eV": [0.27, 0.5], "bonded_neighbours_Å": {"Ga124": "O112 1.88, O114 1.89, O102 1.91, O103 1.95, F127 1.94", "O114": "Ga116 1.81, Ga124 1.89, Ga99 1.94", "O102": "Ga81 1.82, Ga98 1.89, Ga124 1.91", "Ga116": "F130 1.72, F126 1.92, O114 1.81, O90 1.85", "F127": "Ga125 1.87, Ga124 1.94", "Ga97": "O85 1.89, O111 1.89, O101 1.93, O105 2.02, O73 2.20, F126 1.94", "Ga98": "O86 1.87, O112 1.88, O102 1.89, O107 1.96, O74 1.98", "Ga125": "F128 1.86, F127 1.87, F110 1.90, F109 1.90, O103 2.02, O104 2.03"}, "gap_eV": {"r²SCAN+rVV10": 3.37, "HSE06-D3(BJ)": 4.61}, "dipole_e_Å": -0.31}, {"state": "(GaF(NMe₂)₂)₂", "formula": "Ga₂C₈H₂₄N₄F₂", "other_starts_relaxed_by_dft_lie_higher_by_eV": [0.07], "bonded_neighbours_Å": {"Ga1": "F2 1.78, N3 1.82, N12 1.99, N23 2.00", "Ga21": "F22 1.77, N32 1.82, N12 2.00, N23 2.00"}, "bader_charges_e": {"Ga1": 1.8, "Ga21": 1.81, "F22": -0.76, "N32": -1.29}}, {"state": "Ga(NMe₂)₃", "formula": "GaC₆H₁₈N₃", "bonded_neighbours_Å": {"Ga1": "N11 1.81, N20 1.81, N2 1.81"}, "bader_charges_e": {"Ga1": 1.65, "N20": -1.27}}]}, "run_times": ["r²SCAN+rVV10 relaxation in our DFT code, with the learned potential PET-MAD choosing the steps, 9 runs (132 to 152 atoms): 33 to 250 s each on 16 vCPUs (AMD EPYC).", "r²SCAN+rVV10 single point in our DFT code, with a search for lower electronic states, 9 runs (132 to 152 atoms): 56 to 221 s each on 16 vCPUs (AMD EPYC, Intel Xeon).", "search for low forms with the learned potential PET-MAD and D3(BJ), 5 runs (132 to 152 atoms): 1,734 to 3,870 s each on 16 vCPUs (AMD EPYC, Intel Xeon).", "search for low forms with the learned potential PET-MAD and D3(BJ), 3 runs (132 to 136 atoms): 1,759 to 1,982 s each on 32 vCPUs (AMD EPYC, Intel Xeon).", "rev-vdW-DF2 single point in our DFT code, with a search for lower electronic states, 5 runs (132 to 152 atoms): 44 to 153 s each on 16 vCPUs (AMD EPYC, AMD EPYC 9755, Intel Xeon).", "RPBE single point in our DFT code, with a search for lower electronic states, 5 runs (132 to 152 atoms): 32 to 135 s each on 16 vCPUs (AMD EPYC, AMD EPYC 9755, Intel Xeon).", "HSE06-D3(BJ) single point in our DFT code, with a search for lower electronic states, 3 runs (132 to 136 atoms): 14 to 20 s each on one H200.", "ωB97M-V single point in our DFT code, with a search for lower electronic states, 3 runs (132 to 136 atoms): 28 to 46 s each on one H200.", "HSE06-D3(BJ) single point in our DFT code, with a search for lower electronic states, 2 runs (144 to 152 atoms): 374 to 625 s each on 16 vCPUs (AMD EPYC, Intel Xeon).", "ωB97M-V single point in our DFT code, with a search for lower electronic states, 2 runs (144 to 152 atoms): 1,396 to 2,842 s each on 16 vCPUs (Intel Xeon).", "search for a molecule's low forms with the learned potential OrbMol-v2, 6 runs (2 to 39 atoms): 16 to 245 s each on 8 vCPUs (AMD EPYC, Intel Xeon).", "r²SCAN+rVV10 relaxation of a molecule in our DFT code, with the learned potential OrbMol-v2 choosing the steps, 7 runs (2 to 40 atoms): 12 to 172 s each on 16 vCPUs (AMD EPYC, Intel Xeon).", "r²SCAN+rVV10 single point of a molecule in our DFT code, with a search for lower electronic states, 3 runs (2 to 10 atoms): 29 to 39 s each on 8 vCPUs (AMD EPYC).", "rev-vdW-DF2 single point of a molecule in our DFT code, with a search for lower electronic states, 3 runs (2 to 10 atoms): 18 to 26 s each on 8 vCPUs (AMD EPYC).", "RPBE single point of a molecule in our DFT code, with a search for lower electronic states, 3 runs (2 to 10 atoms): 9 to 13 s each on 8 vCPUs (AMD EPYC).", "HSE06-D3(BJ) single point of a molecule in our DFT code, with a search for lower electronic states, 3 runs (2 to 10 atoms): 19 to 29 s each on 8 vCPUs (AMD EPYC).", "ωB97M-V single point of a molecule in our DFT code, with a search for lower electronic states, 3 runs (2 to 10 atoms): 61 to 83 s each on 8 vCPUs (AMD EPYC).", "r²SCAN+rVV10 single point of a molecule in our DFT code, with a search for lower electronic states, 4 runs (20 to 40 atoms): 36 to 149 s each on 16 vCPUs (AMD EPYC, Intel Xeon).", "rev-vdW-DF2 single point of a molecule in our DFT code, with a search for lower electronic states, 3 runs (20 to 40 atoms): 24 to 48 s each on 16 vCPUs (AMD EPYC).", "RPBE single point of a molecule in our DFT code, with a search for lower electronic states, 3 runs (20 to 40 atoms): 15 to 29 s each on 16 vCPUs (AMD EPYC).", "HSE06-D3(BJ) single point of a molecule in our DFT code, with a search for lower electronic states, 2 runs (20 to 28 atoms): 13 to 15 s each on one H200.", "ωB97M-V single point of a molecule in our DFT code, with a search for lower electronic states, 2 runs (20 to 28 atoms): 17 to 29 s each on one H200.", "HSE06-D3(BJ) single point of a molecule in our DFT code, with a search for lower electronic states (40 atoms): 238 s on 16 vCPUs (Intel Xeon).", "a run of our DFT code that needed more memory (40 atoms): 137 s on 16 vCPUs (AMD EPYC).", "ωB97M-V single point of a molecule in our DFT code, with a search for lower electronic states (40 atoms): 467 s on 32 vCPUs (AMD EPYC 9755)."]}